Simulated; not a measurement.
{"series": "Core levels of the products of the adsorption of the disubstituted silanes, SiH2X2, on hydroxylated monoclinic ZrO₂(-111), with 4.5 bridging OH per nm²", "what_changes": "the group X", "about": "These values are gathered from the members' own records, and the series may have further members that aren't given here. A pair of members is compared in the methods that have both. The methods disagree on it if two put it in opposite orders, each by more than any stated margin, and it's otherwise too close to tell if one is within that margin. Signs are counted likewise. A percentage is null where the mean size is within the margin. Agreement between methods doesn't show that they're right.", "quantities": [{"quantity": "Si 2p3/2 binding energy from the clean face's vacuum level, in eV", "methods_and_checks": ["Plane-wave PAW DFT in VASP 6.6.1, as the difference of total energies with and without a core hole, corrected on a surface for the hole's periodic images. Each functional takes the same structure, which r²SCAN+rVV10 in our DFT code relaxed, mostly from a learned potential's proposal. Each element's binding energies are tied to one measured line, so the functionals' agreement on their size shows little, and it's their changes between members that test them. The runs have a frozen core, and on our test molecules r²SCAN's 2p shifts of Al, Si, P and S were on average 6 to 7% larger than all-electron PySCF's, by up to 0.6 eV, and some metals' were off by as large a share or more. A small shift whose initial- and final-state parts nearly cancel can be off by a larger one. A member with unlike atoms of an element gives the sort that its note names. Unless the quantity names an element, that atom can be of another element from one member to the next, as the one that binds comes first. Outside metals each face has its own zero, its vacuum level, so a change of binding energy between faces includes that of their potentials, and spectra wouldn't show it as it stands. Members can differ in their site and coverage, and their own records have the known errors."], "members": [{"member": "SiH2Cl2", "note": "2p3/2 of Si in SiH2, bonded to 2 H, and to 2 O of the surface; its sort is unchecked against measurements", "r²SCAN": 106.33, "HSE06": 106.42, "PBEsol": 106.2}, {"member": "SiH2I2", "note": "2p3/2 of Si in SiH2, bonded to 2 H, and to 2 O and Zr of the surface; its sort is unchecked against measurements", "r²SCAN": 106.51, "HSE06": 106.6, "PBEsol": 106.36}], "agreement": {"margin": 0.1, "all methods": {"on_each_member's_sign": {"agree": 2, "disagree": 0}, "on_each_pair's_order": {"agree": 1, "disagree": 0}}, "HSE06 against r²SCAN": {"on_each_member's_sign": {"agree": 2, "disagree": 0}, "on_each_pair's_order": {"agree": 1, "disagree": 0}, "mean_difference": 0.09, "mean_absolute_difference_as_percent_of_the_mean_size": 0.1, "mean_absolute_difference_in_changes_between_members_as_percent_of_their_mean_size": 0.0}, "PBEsol against r²SCAN": {"on_each_member's_sign": {"agree": 2, "disagree": 0}, "on_each_pair's_order": {"agree": 1, "disagree": 0}, "mean_difference": -0.14, "mean_absolute_difference_as_percent_of_the_mean_size": 0.1, "mean_absolute_difference_in_changes_between_members_as_percent_of_their_mean_size": 11.1}}}, {"quantity": "shift of the named atom's line from the free molecule's, in eV", "methods_and_checks": ["Plane-wave PAW DFT in VASP 6.6.1, as the difference of total energies with and without a core hole, corrected on a surface for the hole's periodic images. Each functional takes the same structure, which r²SCAN+rVV10 in our DFT code relaxed, mostly from a learned potential's proposal. Each element's binding energies are tied to one measured line, so the functionals' agreement on their size shows little, and it's their changes between members that test them. The runs have a frozen core, and on our test molecules r²SCAN's 2p shifts of Al, Si, P and S were on average 6 to 7% larger than all-electron PySCF's, by up to 0.6 eV, and some metals' were off by as large a share or more. A small shift whose initial- and final-state parts nearly cancel can be off by a larger one. A member with unlike atoms of an element gives the sort that its note names. Unless the quantity names an element, that atom can be of another element from one member to the next, as the one that binds comes first. Outside metals each face has its own zero, its vacuum level, so a change of binding energy between faces includes that of their potentials, and spectra wouldn't show it as it stands. Members can differ in their site and coverage, and their own records have the known errors."], "members": [{"member": "SiH2Cl2", "note": "2p3/2 of Si in SiH2, bonded to 2 H, and to 2 O of the surface; counted from free SiH2Cl2's Si bonded to 2 H and 2 Cl; its sort is unchecked against measurements", "r²SCAN": -2.51, "HSE06": -2.47, "PBEsol": -2.54}, {"member": "SiH2I2", "note": "2p3/2 of Si in SiH2, bonded to 2 H, and to 2 O and Zr of the surface; counted from free SiH2I2's Si bonded to 2 H and 2 I; its sort is unchecked against measurements", "r²SCAN": -1.52, "HSE06": -1.48, "PBEsol": -1.61}], "agreement": {"margin": 0.1, "all methods": {"on_each_member's_sign": {"agree": 2, "disagree": 0}, "on_each_pair's_order": {"agree": 1, "disagree": 0}}, "HSE06 against r²SCAN": {"on_each_member's_sign": {"agree": 2, "disagree": 0}, "on_each_pair's_order": {"agree": 1, "disagree": 0}, "mean_difference": 0.04, "mean_absolute_difference_as_percent_of_the_mean_size": 2.0, "mean_absolute_difference_in_changes_between_members_as_percent_of_their_mean_size": 0.0}, "PBEsol against r²SCAN": {"on_each_member's_sign": {"agree": 2, "disagree": 0}, "on_each_pair's_order": {"agree": 1, "disagree": 0}, "mean_difference": -0.06, "mean_absolute_difference_as_percent_of_the_mean_size": 3.0, "mean_absolute_difference_in_changes_between_members_as_percent_of_their_mean_size": 6.1}}}, {"quantity": "shift from the substrate's own line, of a surface atom that the species has changed, in eV", "methods_and_checks": ["Plane-wave PAW DFT in VASP 6.6.1, as the difference of total energies with and without a core hole, corrected on a surface for the hole's periodic images. Each functional takes the same structure, which r²SCAN+rVV10 in our DFT code relaxed, mostly from a learned potential's proposal. Each element's binding energies are tied to one measured line, so the functionals' agreement on their size shows little, and it's their changes between members that test them. The runs have a frozen core, and on our test molecules r²SCAN's 2p shifts of Al, Si, P and S were on average 6 to 7% larger than all-electron PySCF's, by up to 0.6 eV, and some metals' were off by as large a share or more. A small shift whose initial- and final-state parts nearly cancel can be off by a larger one. A member with unlike atoms of an element gives the sort that its note names. Unless the quantity names an element, that atom can be of another element from one member to the next, as the one that binds comes first. Outside metals each face has its own zero, its vacuum level, so a change of binding energy between faces includes that of their potentials, and spectra wouldn't show it as it stands. Members can differ in their site and coverage, and their own records have the known errors."], "members": [{"member": "SiH2Cl2", "note": "3d5/2 of surface Zr bonded to 6 O, and to Cl of the species; the mean of 1 at -0.21 and 1 at 0.19 in r²SCAN; its sort is unchecked against measurements", "r²SCAN": -0.01, "HSE06": -0.01, "PBEsol": -0.02}, {"member": "SiH2I2", "note": "3d5/2 of surface Zr bonded to 7 O and H, and to Si of the species; its own record has a doubt; its sort is unchecked against measurements. Its energy was slow to settle, probably as electrons drifted into a level that the hole pulls down, so every functional's value may include some or all of that transfer.", "HSE06": 0.32, "PBEsol": 0.23}]}]}